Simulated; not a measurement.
{"formula": "Zr2Zn", "space_group": "I4/mcm", "property": "plasma frequency and Fermi velocity", "method": {"name": "r²SCAN", "program": "The DFT code and BoltzTraP2 26.3.1", "known_error": "In our tests on 28 metals, its plasma frequencies missed the measured ones by 13% in the median and were mostly too high, most of all in the magnets Fe and FeSn, at 1.7 and 2.6 times the measured."}, "notes": ["BoltzTraP2 interpolated the bands from 1060 irreducible k-points. The sums over the Fermi surface are at 300 K, without spin–orbit coupling. The plasma frequency is Drude's, unscreened. All electrons are taken to have one mean free path λ, which isn't calculated. Correlations that make electrons heavier are left out."], "structure": {"cell": {"a": 7.018, "c": 4.868}, "sites": [["Zr", "8h", 0.1523, 0.6523, 0], ["Zn", "4a", 0, 0, 0.25]], "relaxed_in": "r²SCAN", "starting_structure": "a calculated one from the Alexandria database"}, "values": {"plasma_frequency_eV": 2.81, "rms_fermi_velocity_1e5_m_per_s": 2.86, "resistivity_times_mean_free_path_1e-16_ohm_m2": 19.9, "lowest_plasma_frequency_eV": 2.64, "highest_plasma_frequency_eV": 3.11, "resistivity_times_mean_free_path_along_best_axis_1e-16_ohm_m2": 19.5, "resistivity_times_mean_free_path_along_worst_axis_1e-16_ohm_m2": 20.1}, "ground_state": {"method": "r²SCAN", "program": "dft", "energy_above_hull_meV_per_atom": 5, "magnetic_order": "none"}, "notes_on_the_results": {"notes": ["The plasma frequency is 2.64 eV in the ab plane and 3.11 along c, with a root mean square of 2.81. On their own k-mesh, these sums have 0.74 states per eV and atom at the Fermi level.", "The resistivity times λ is 20.1 × 10⁻¹⁶ Ω m² in the ab plane and 19.5 along c, with a harmonic mean of 19.9."]}, "run_times": {"this_property": ["r²SCAN single point with band energies, 2 runs (6 atoms, 360 k-points): 11 s (bands at 71 k-points) and 17 s (bands at 195 k-points) on 4 vCPUs (AMD EPYC).", "r²SCAN single point with band energies, 5 runs (6 atoms, 360 k-points): from 9 s (bands at 430 k-points) to 13 s (bands at 1,060 k-points) on 16 vCPUs (AMD EPYC), summing to 56 s.", "BoltzTraP2, band interpolation and Boltzmann transport, 4 runs (6 atoms, 6 bands): from 5 s (71 irreducible k-points) to 12 s (1,060 irreducible k-points) on 4 vCPUs (AMD EPYC), summing to 27 s.", "Together these used 19 vCPU-minutes."]}}